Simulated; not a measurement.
{"formula": "Eu5Sn3H", "space_group": "I4/mcm", "property": "surface energy and work function", "of": {"face": "(1 0 1)", "termination": "half a plane of Eu, with half a plane of SnH at 0.49 Å, half a plane of Eu at 0.97 Å, Sn at 1.42 Å and Eu at 2.23 Å beneath it as cut"}, "method": {"name": "r²SCAN on a slab", "program": "dft", "known_error": "In our r²SCAN tests on four faces of Fe and Ni, work functions were 0.25 to 1.0 eV too low, and Fe's mean surface energy matched measurement; other magnets' are untested."}, "notes": ["The slab was started in the crystal's magnetic order, and no other was tried at the face.", "The surface stress is rough: in our test on one face of a metal, it went from 0.8 to 1.9 N/m with the mesh and the thickness.", "The moments are sizes, for each element's outermost atoms, however deep those lie. Each is within a sphere whose radius is about 0.4 of its atom's shortest bond, so a change in that bond at the face changes the value by that alone.", "The cut isn't flat, but goes round some atoms.", "The cut breaks 16.4 Eu–Sn (3.33 to 3.85 Å), 8.2 Eu–Eu (3.61 to 3.93 Å) and 1.4 Eu–H (2.46 Å) bonds per nm², for the two new faces together.", "The slab is bare and stoichiometric. A learned potential (PET-OMat) chose its cut and starting positions, from which r²SCAN relaxed it. A reconstruction may have been missed, and no other thickness was tried.", "The values leave out spin–orbit coupling.", "The remaining notes are on the crystal's structure and ground state.", "r²SCAN can make the volume of a compound of divalent Eu 5% too small.", "r²SCAN can choose the wrong magnetic order in a metal."], "caution": "The crystal's structure or ground state is in some doubt; see the notes after the results.", "values": {"surface_energy_J_per_m2": 0.82, "work_function_eV": 2.99, "tensile_surface_stress_averaged_over_directions_N_per_m": 0.1, "outer_atoms_move_out_from_slab_middle_A": {"Eu": -0.07}, "moment_within_spheres_of_topmost_atoms_μB": {"Eu": 6.64}, "their_moment_within_spheres_in_the_crystal_μB": {"Eu": 6.64}}, "structure": {"cell": {"a": 8.41, "c": 15.192}, "sites": [["Eu", "4c", 0, 0, 0], ["Eu", "16l", 0.1644, 0.6644, 0.1519], ["Sn", "4a", 0, 0, 0.25], ["Sn", "8h", 0.3766, 0.8766, 0], ["H", "4b", 0, 0.5, 0.25]], "relaxed_in": "r²SCAN", "starting_structure": "a calculated one from the Materials Project", "slab": {"atoms": 72, "thickness_A": 14.7, "surface_cell": {"a": 8.41, "b": 17.37, "gamma": 90.0}}}, "ground_state": {"method": "r²SCAN", "program": "dft", "energy_above_hull_meV_per_atom": 0, "magnetic_order": "antiferromagnetic"}, "notes_on_the_results": {"notes": ["The remaining notes are on the crystal's structure and ground state.", "In its magnetic order, a distortion shifts atoms by up to 0.06 Å, which is averaged out in the structure that is given.", "r²SCAN puts europium's filled 4f states too high, which often closes a gap. In that functional the crystal's electrons nearly fill whole bands, so the real one may well be a semiconductor.", "Spin–orbit coupling takes the ground state's density of states at the Fermi level from 1.14 to 2.15 per eV per atom. So large a change may come from a sharp peak, and is then unreliable."]}, "run_times": {"this_property": ["The learned potential PET-OMat, first guess at the structure, which DFT may not use (36 atoms): 12 s on 4 vCPUs (AMD EPYC).", "The learned potential PET-OMat, screening and relaxations of candidate slabs, 3 runs (at most 96 atoms): from 1.9 min (1 face) to 3.3 min (6 faces) on 16 vCPUs (AMD EPYC), summing to 7.2 min.", "r²SCAN relaxation in a fixed cell, 3 runs (72 atoms, spin-polarised, cell with vacuum, 7 steps): from 9.8 min (10 k-points) to 26 min (15 k-points) on 32 vCPUs, summing to 47 min.", "r²SCAN relaxation in a fixed cell, 2 runs (36 atoms, 25 k-points, spin-polarised, cell with vacuum, 5 steps): 1.8 to 9.2 min each on 16 vCPUs.", "r²SCAN single point, 3 runs (72 atoms, spin-polarised, cell with vacuum): from 8.7 min to 23 min (both of those: 28 k-points) on 32 vCPUs, summing to 41 min.", "r²SCAN single point, 5 runs (36 atoms, spin-polarised): from 90 s (245 k-points) to 6.1 min (49 k-points, cell with vacuum) on 16 vCPUs (AMD EPYC), summing to 19 min.", "Together these used 57 vCPU-hours.", "These runs were for 5 cuts of its faces together."]}}